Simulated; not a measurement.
{"formula": "Sr7Ca", "space_group": "Fm-3m", "property": "magnetic moments under pressure", "method": {"name": "r²SCAN, from cells of slightly less and more volume with the shape and atoms relaxed, at 0 K", "program": "dft", "known_error": "In our tests of r²SCAN on three strongly magnetic metals, the net moment's fall with pressure was within 12% of the measured one in two of them, but three times too small in YFe₂, and in 29 crystals whose d ln m/d ln V was 1 or more, another meta-GGA found no magnetic order in half, and typically differed by a factor of two in the rest."}, "caution": "Some of these results are doubtful; see the notes after them.", "values": {"log_moment_slope_with_log_volume": null, "hydrostatic_bulk_modulus_GPa": 12.6}, "structure": {"cell": {"a": 12.096}, "sites": [["Sr", "4a", 0, 0, 0], ["Sr", "24d", 0, 0.25, 0.25], ["Ca", "4b", 0.5, 0.5, 0.5]], "relaxed_in": "r²SCAN", "starting_structure": "a calculated one from the Alexandria database"}, "ground_state": {"method": "r²SCAN", "program": "dft", "energy_above_hull_meV_per_atom": 14, "magnetic_order": "ferromagnetic"}, "notes_on_the_results": {"notes": ["With 2% less and more volume (steps of 0.02 in ln V), and the shape and atoms relaxed, in the same magnetic order, the pressure changes by +0.26 and −0.25 GPa, which is a bulk modulus of 12.6 GPa.", "The integral of the spin density's size, which is 0.27 μB per atom, changes by −2.98% when squeezed and by +1.26% when stretched. Those make no single slope, as where the spin state changes. The squeezed side alone gives a d ln m/d ln V of 1.49 and the stretched side 0.63, and neither counts as a result.", "The remaining notes are on the crystal's structure and ground state.", "DFT often gives a metal weak moments that the real one lacks, so this one's may not be real."]}, "run_times": {"this_property": ["r²SCAN relaxation in a fixed cell, 3 runs (8 atoms, 6×6×6 k-mesh, spin-polarised, 1 step): 8 to 29 s each on 16 vCPUs, summing to 58 s."]}}